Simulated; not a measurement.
{"formula": "Ba6Au2Al", "space_group": "Fmmm", "property": "one free layer's structure and bands, and the energy to peel it off the crystal", "method": {"name": "r²SCAN+rVV10", "program": "dft", "known_error": "Layers with moments or a Hubbard U are all but untested against measurement, and in our tests of r²SCAN+rVV10 on others its exfoliation energies lay within the wide scatter of measurements for three crystals and 35% under the one measurement for a fourth, and of gapless layers only graphene has been compared, whose work function it put 0.3 eV too low."}, "notes": ["The layer's values leave out spin–orbit coupling.", "r²SCAN can give a metal moments that the real one lacks, so the layer's may be false, and so may the bands that it has with them.", "The layer was relaxed with about 14 Å of vacuum between its images, keeping its symmetry, and wasn't tested for distortions or unstable vibrations. Its cell is converged to about 0.3% by its stress, with any steps made between relaxations in fixed cells.", "The space group and the ground state are the bulk crystal's, as are the sizes of the errors in the later notes, though their warnings about the method hold for the layer too."], "caution": "Some of these results are doubtful; see the notes after them.", "values": {"exfoliation_energy_meV_per_Å2": 43.0, "exfoliation_energy_meV_per_atom": 237, "layer_band_gap_eV": 0.0, "layer_states_at_fermi_level_per_eV_per_atom": 0.85, "layer_work_function_eV": 2.78, "layer_magnetic_order": "ferromagnetic", "layer_net_moment_μB_per_formula_unit": 1.73, "layer_thickness_between_outermost_nuclei_Å": 3.92, "layer_strain_when_freed_percent": {"least": -1.5, "greatest": -0.5}, "layer_spacing_in_the_crystal_Å": 7.61, "shortest_contact_between_layers_Å": 4.68}, "structure": {"free_layer": {"layer_group_in_its_standard_setting": "cmmm", "cell": {"a": 5.684, "b": 9.022, "gamma": 108.36}, "columns": ["element", "x", "y", "height_Å"], "atoms": [["Ba", 0.0, 0.0, -1.958], ["Ba", 0.3293, 0.6586, -1.85], ["Ba", 0.6707, 0.3414, -1.85], ["Ba", 0.3293, 0.6586, 1.85], ["Ba", 0.6707, 0.3414, 1.85], ["Ba", 0.0, 0.0, 1.958], ["Au", 0.1584, 0.3168, 0.0], ["Au", 0.8416, 0.6832, 0.0], ["Al", 0.5, 0.0, 0.0]], "relaxed_in": "r²SCAN+rVV10"}, "bulk_crystal": {"cell": {"a": 5.77, "b": 15.226, "c": 17.216}, "sites": [["Ba", "8h", 0, 0.3712, 0], ["Ba", "16m", 0, 0.1215, 0.171], ["Au", "8i", 0, 0, 0.3409], ["Al", "4a", 0, 0, 0]], "relaxed_in": "r²SCAN+rVV10", "starting_structure": "a calculated one from the Alexandria database"}}, "ground_state": {"method": "r²SCAN+rVV10", "program": "dft", "energy_above_hull_meV_per_atom": 24, "magnetic_order": "none"}, "notes_on_the_results": {"notes": ["Those differ slightly, which adds to the error of any difference between the runs, and can by itself fail a check.", "Unlike the crystal, the free layer has moments, from a start with parallel spins, which alone was tried.", "The shortest contact between the crystal's layers is Ba–Ba, which may be partly a chemical bond, unlike those in the van der Waals crystals of our tests.", "The remaining notes are on the crystal's structure and ground state.", "No moments are counted, by the atomic spheres and the net moment, but the run that gives the ground state's energy is spin-polarised, which the real crystal may not be. Its spin density's absolute value adds up to 0.06 μB per atom. Other results here may be for a state without spin."]}, "run_times": {"this_property": ["r²SCAN+rVV10 single point, 5 runs (9 atoms, 540 k-points): 22 to 36 s each on 16 vCPUs (AMD EPYC), summing to 2.6 min.", "r²SCAN+rVV10 single point (9 atoms, 60 k-points, cell with vacuum): 91 s on 4 vCPUs (AMD EPYC).", "r²SCAN+rVV10 single point, 3 runs (9 atoms, 60 k-points, spin-polarised, cell with vacuum): 77 s to 9.1 min each on 16 vCPUs (AMD EPYC), summing to 17 min.", "r²SCAN+rVV10 relaxation in a fixed cell, 5 runs (9 atoms, 60 k-points, spin-polarised, cell with vacuum): from 3.7 min to 7.5 min (both of those: 3 steps) on 16 vCPUs (AMD EPYC), summing to 26 min.", "r²SCAN+rVV10 single point with band energies (9 atoms, 60 k-points, bands at 82 k-points, spin-polarised, cell with vacuum): 1.9 min on 16 vCPUs (AMD EPYC).", "Together these used 13 vCPU-hours."]}}